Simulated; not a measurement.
{"formula": "Ba2Nb2O7", "space_group": "Cmc2_1", "property": "lattice thermal conductivity", "of": {"temperature_K": 600}, "method": {"name": "the phonons' Boltzmann equation with three-phonon, four-phonon and isotope scattering, and wave-like tunnelling between branches, on forces from r²SCAN", "program": "The DFT code, phono3py 4.13 and FourPhonon 1.3, with our own scripts for the force constants", "known_error": "In our test of r²SCAN near 300 K on 7 crystals with such strongly damped phonons, it was typically a factor of 1.4 from the measured value, and mostly too low."}, "notes": ["The crystal is taken as perfectly ordered, and any mixing of its elements on one kind of site, as in a solid solution, would usually lower the conductivity, and greatly if their masses differ widely.", "The conductivity is a mean over directions, for the perfect lattice as it is at 0 K, whether or not that survives to this temperature.", "The force constants were fitted to the forces in 70 randomly displaced supercells, with Born charges found by perturbation theory with r²SCAN.", "The strongest bonds set the cubic forces' share, which says little of a loosely held atom.", "The carriers' medians are weighted by the heat that each mode carries, and that of the free path needn't be the product of the other two. These medians follow whichever modes still carry the heat, so more scattering can raise them.", "The carriers' speed along a direction is only its part that way, and the figures that name no direction are of the mean.", "Branches are counted from the lowest at each wavevector.", "The phonons' mesh has 270 wavevectors, and a listed mode's share of the heat is that of all its equivalent wavevectors together. The modes nearest Γ also stand for the longer waves that the mesh misses, so their shares, and those of the lowest frequencies, depend on the mesh. The four-phonon rates are sampled at random, so the lifetime and share of a mode that is scattered mostly that way can be far off.", "Tunnelling between branches is in the conductivity, and is left out of the shares of the heat and of the medians.", "The grains' walls are taken to scatter every phonon. The values by axis within one grain have the bulk crystal's tunnelling.", "An element's sites are numbered in the order in which the structure lists them.", "Wavevectors q are in the reciprocal axes of the conventional cell. After ≡ comes the shortest equivalent one.", "The remaining notes are on the crystal's structure and ground state.", "In a wide-gap oxide of Ti, V, Nb, Ta, Mo or W, the gap in r²SCAN is typically 0 to 15% below the measured edge of absorption, by our tests."], "caution": "Some of these results are doubtful; see the notes after them.", "structure": {"cell": {"a": 4.018, "b": 27.277, "c": 6.019}, "sites": [["Ba", "4a", 0, 0.0514, 0], ["Ba", "4a", 0, 0.2008, 0.4276], ["Nb", "4a", 0, 0.3364, 0.451], ["Nb", "4a", 0, 0.4389, 0.9934], ["O", "4a", 0, 0.0531, 0.5242], ["O", "4a", 0, 0.1527, 0.9833], ["O", "4a", 0, 0.2873, 0.6632], ["O", "4a", 0, 0.2968, 0.2116], ["O", "4a", 0, 0.3906, 0.7828], ["O", "4a", 0, 0.403, 0.2788], ["O", "4a", 0, 0.4941, 0.7899]], "relaxed_in": "r²SCAN", "starting_structure": "a guess, made by putting other elements into another crystal's structure, and relaxing or resizing it with learned potentials"}, "values": {"conductivity_W_per_m_K": 1.7, "conductivity_by_axis_W_per_m_K": {"a": 2.6, "b": 1.0, "c": 1.3}, "isotopically_pure_conductivity_W_per_m_K": 1.7, "conductivity_in_100_nm_grains_W_per_m_K": 1.6, "conductivity_by_axis_within_one_100_nm_grain_W_per_m_K": {"a": 2.5, "b": 0.86, "c": 1.3}, "frequency_below_which_heat_is_carried_in_100_nm_grains_cm-1": {"50%": 95, "90%": 384}, "percent_of_heat_by_the_lowest_three_branches_in_100_nm_grains": 29, "lattice_thermal_diffusivity_mm2_per_s": 0.65, "isochoric_heat_capacity_MJ_per_m3_K": 2.58, "heat_carriers": {"median_free_path_nm": 1.9, "median_speed_km_per_s": 2.4, "median_lifetime_ps": 1.2, "percent_of_heat_capacity_that_carries_half_the_heat": 3.5}, "heat_carriers_along_the_best_direction": {"median_speed_km_per_s": 2.3, "median_lifetime_ps": 0.56, "percent_of_heat_capacity_that_carries_half_the_heat": 3.6}, "heat_carriers_along_the_worst_direction": {"median_speed_km_per_s": 2.9, "median_lifetime_ps": 21, "percent_of_heat_capacity_that_carries_half_the_heat": 0.02}, "frequency_below_which_heat_is_carried_cm-1": {"50%": 89, "90%": 365}, "percent_of_heat_by_frequency_cm-1": {"0 to 100": 56, "100 to 200": 21, "200 to 300": 7, "300 to 400": 8, "400 to 500": 3, "500 to 600": 3, "over 600": 3}, "percent_of_heat_by_branch": {"1": 8, "2": 21, "3": 7, "4": 4, "5": 5, "6": 3, "7 to 66": 53}, "modes_that_carry_the_most_heat": [{"branch": 2, "at": "q = (0, 1/3, 0)", "equivalent_wavevectors": 2, "frequency_cm-1": 13, "speed_km_per_s": 3.0, "lifetime_ps": 120, "percent_of_heat": 7.7}, {"branch": 2, "at": "q = (1/9, 1/3, 0)", "equivalent_wavevectors": 4, "frequency_cm-1": 38, "speed_km_per_s": 3.6, "lifetime_ps": 6.8, "percent_of_heat": 3.4}, {"branch": 2, "at": "q = (1/9, 0, 0)", "equivalent_wavevectors": 2, "frequency_cm-1": 38, "speed_km_per_s": 3.8, "lifetime_ps": 10, "percent_of_heat": 3.3}, {"branch": 3, "at": "q = (0, 1/3, 0)", "equivalent_wavevectors": 2, "frequency_cm-1": 18, "speed_km_per_s": 4.3, "lifetime_ps": 18, "percent_of_heat": 2.2}, {"branch": 9, "at": "q = (1/9, 1/3, 1/5)", "equivalent_wavevectors": 8, "frequency_cm-1": 90, "speed_km_per_s": 3.9, "lifetime_ps": 1.6, "percent_of_heat": 1.6}, {"branch": 2, "at": "q = (0, 2/3, 0)", "equivalent_wavevectors": 2, "frequency_cm-1": 24, "speed_km_per_s": 2.7, "lifetime_ps": 24, "percent_of_heat": 1.5}, {"branch": 1, "at": "q = (0, 1/3, 1/5)", "equivalent_wavevectors": 4, "frequency_cm-1": 26, "speed_km_per_s": 2.5, "lifetime_ps": 4.4, "percent_of_heat": 1.3}, {"branch": 2, "at": "q = (0, 1/3, 1/5)", "equivalent_wavevectors": 4, "frequency_cm-1": 42, "speed_km_per_s": 2.9, "lifetime_ps": 2.4, "percent_of_heat": 1.0}], "heat_capacity_weighted_anharmonic_linewidth_percent_of_frequency": 7.4, "cubic_forces_at_classical_thermal_displacements_percent_of_harmonic": 21, "four_phonon_percent_of_heat_carrying_phonons_scattering": 17, "tunnelling_percent_of_conductivity": 46}, "ground_state": {"method": "r²SCAN", "program": "dft", "energy_above_hull_meV_per_atom": 10, "magnetic_order": "none"}, "notes_on_the_results": {"notes": ["The conductivity would be 12% higher without four-phonon scattering, and 2% lower in the relaxation-time approximation.", "Tunnelling isn't calculated again for the mean values without four-phonon scattering, with one isotope of each element and in grains, but is held at 0.77 W/(m K).", "By the fitted force constants, the lowest optical mode at Γ is 38 cm⁻¹, moving the atoms mostly along c, with 46% of its kinetic energy on Ba (33% on Ba2 and 13% on Ba1), 35% on Nb (23% on Nb1 and 12% on Nb2) and 19% on O; and the lowest mode of the waves that double the cell, at the zone-boundary point q = (1, 0, 0) ≡ (0, 1, 0), is 23 cm⁻¹, moving the atoms mostly along c, with 55% of its kinetic energy on Ba (50% on Ba2), 29% on Nb (25% on Nb1) and 15% on O. Under 40 cm⁻¹ the fit can be off by tens of cm⁻¹, and can hide a weak instability.", "At 600 K its phonons are strongly damped. Heat then also shifts their frequencies, which is left out, and can change the value by a third or more.", "A separate calculation of its harmonic spectrum, by frozen waves, found no imaginary mode at its own wavevectors."]}, "run_times": {"this_property": ["Drawing of randomly displaced supercells: 2 s on 4 vCPUs (AMD EPYC).", "r²SCAN single point, 60 runs: from 8 s (110 atoms, 2 k-points) to 33 s (110 atoms, 6 k-points) on 16 vCPUs (AMD EPYC), summing to 13 min.", "r²SCAN single point, 14 runs: from 16 s (66 atoms, 3 k-points) to 33 s (88 atoms, 2 k-points) on 4 vCPUs (AMD EPYC), summing to 6.0 min.", "r²SCAN DFPT permittivity and Born charges with their ground state (22 atoms, 40 k-points, further k-points of its own for the field's response): 29 s on 16 vCPUs (AMD EPYC).", "phono3py and FourPhonon, phonon Boltzmann transport with three-phonon scattering and randomly sampled four-phonon processes, after a fit of force constants to given forces (22 atoms, 270 three-phonon q-points): 7.9 min on 16 vCPUs (AMD EPYC).", "Together these used 6.1 vCPU-hours."]}}